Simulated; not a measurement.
{"formula": "SrMg2NiF8", "space_group": "Cmmm", "property": "Bader charges", "method": {"name": "r²SCAN+U (U = 2.4 eV on Ni), with Bader's analysis of the density", "program": "our DFT code", "known_error": "In our tests on over 100 crystals, our DFT code's and VASP's mean charges of an element differed by 0.01 e in the median, and by about 0.3 e at most, in perchlorates, where our DFT code's match a calculation with all the electrons."}, "notes": ["Sites are numbered by element in the order of the structure's list, and are given only where an element's atoms differ by 0.05 e or more.", "A Bader charge is not an oxidation state: in a salt it's usually smaller, and in an alloy it also counts how the atoms share the space.", "Our own script averages the atoms' charges, and gives any maximum of the density on a bond between two like atoms of a non-metal or metalloid to those atoms.", "The remaining notes are on the crystal's structure and ground state.", "In our tests on five chlorides and bromides, the gap in r²SCAN with a U was up to 1.5 eV too narrow. We have tested no fluoride, whose gap may be several eV too narrow.", "r²SCAN+U can choose the wrong magnetic order, or give one to a crystal that really has none."], "caution": "The crystal's structure or ground state is in some doubt; see the notes after the results.", "structure": {"cell": {"a": 6.789, "b": 7, "c": 6.477}, "sites": [["Sr", "2a", 0, 0, 0], ["Mg", "4l", 0, 0.5, 0.2648], ["Ni", "2d", 0, 0, 0.5], ["F", "4i", 0, 0.3327, 0], ["F", "4j", 0, 0.3014, 0.5], ["F", "8o", 0.2129, 0, 0.2864]], "relaxed_in": "r²SCAN+U (U = 2.4 eV on Ni)", "starting_structure": "a calculated one from the Alexandria database"}, "values": {"mean_charges_e": {"Sr": 1.71, "Mg": 1.8, "Ni": 1.51, "F": -0.85}, "charges_of_unlike_sites_e": {"F1": -0.89, "F2": -0.86, "F3": -0.83}, "mean_basin_volumes_Å3": {"Sr": 16.0, "Mg": 4.8, "Ni": 9.0, "F": 14.9}}, "ground_state": {"method": "r²SCAN+U", "program": "our DFT code", "energy_above_hull_meV_per_atom": 94, "magnetic_order": "antiferromagnetic", "kind_of_order_is_decided_in_this_method": false}, "notes_on_the_results": {"notes": ["The remaining notes are on the crystal's structure and ground state.", "The magnetic order is undecided, since the lowest states are too close to rank with confidence.", "The gap depends on the order: in r²SCAN+U and on the same k-points, another state, with a net moment of 2.0 μB per formula unit, has a gap that is 0.14 eV narrower."]}, "run_times": {"this_property": ["Our DFT code, r²SCAN+U single point with Bader charges (24 atoms, 128 k-points, spin-polarised): 46 s on 16 vCPUs (AMD EPYC)."]}}